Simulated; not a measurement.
{"formula": "CeMnCl6", "space_group": "C2/m", "property": "effective masses", "method": {"name": "r²SCAN+U+rVV10 without spin–orbit coupling or phonons, as the bare bands' conductivity masses, averaged over each edge's carriers at 300 K", "program": "The DFT code and BoltzTraP2 26.3.1", "known_error": "We have no test on magnets or on bands as narrow as its electrons', whose masses depend strongly on the functional and the U, and whose real carriers often hop as small polarons."}, "notes": ["A carrier's mass is the harmonic mean over directions.", "The distance to the next band is the least at one k-point, among the states within 0.1 eV of the edge.", "A density-of-states mass is that of one band with both spins which would hold as many carriers.", "The moments are held in their order, which a real crystal may have lost at 300 K. Another order, even of nearly the same energy, can halve or double a heavy mass.", "Values are capped at 50 mₑ. A heavier mass is only rough, and the interpolation's noise can make it far too light.", "These masses can depend strongly on the U, and with the same U two codes differed by a quarter in one of our tests. Real carriers in such a crystal may hop as small polarons, which are left out.", "Coordinates of k are in the reciprocal axes of the conventional cell.", "The remaining notes are on the crystal's structure and ground state.", "In our tests on five chlorides and bromides, the gap in r²SCAN with a U was up to 1.5 eV too narrow.", "r²SCAN+U+rVV10 can choose the wrong magnetic order, or give one to a crystal that really has none."], "caution": "Some of these results are doubtful; see the notes after them.", "structure": {"cell": {"a": 6.396, "b": 10.895, "c": 6.39, "beta": 107.26}, "sites": [["Ce", "2a", 0, 0, 0], ["Mn", "2d", 0, 0.5, 0.5], ["Cl", "4i", 0.2515, 0, 0.7445], ["Cl", "8j", 0.2372, 0.339, 0.7404]], "relaxed_in": "r²SCAN+U+rVV10 (U = 1.7 eV on Mn)", "starting_structure": "a calculated one from the Alexandria database"}, "values": {"electron_mass_mₑ": "over 50", "electron_masses_by_direction_mₑ": {"at 10° from the normal to the bc plane": "over 50", "at 10° from c": "over 50", "along b": "over 50"}, "electron_mass_within_layers_mₑ": "over 50", "electron_density_of_states_mass_mₑ": 29, "effective_density_of_conduction_states_at_300_K_per_cm3": 4e+21, "conduction_bottom_at": "zone-boundary point k = (0.5, 0.5, −0.5)", "distance_to_the_next_conduction_band_of_its_spin_eV": 0.08, "distance_to_the_conduction_bottom_of_the_other_spin_eV": 0.09, "hole_mass_mₑ": 2.1, "hole_masses_by_direction_mₑ": {"at 7° from [101]": 1.0, "along b": 2.4, "at 7° from [10−1]": 38}, "hole_mass_within_layers_mₑ": 2.0, "hole_density_of_states_mass_mₑ": 3.0, "effective_density_of_valence_states_at_300_K_per_cm3": 1.3e+20, "valence_top_at": "zone-boundary point k = (0, 1, 0)", "distance_to_the_next_valence_band_of_its_spin_eV": 0.36, "distance_to_the_valence_top_of_the_other_spin_eV": 0.82}, "ground_state": {"method": "r²SCAN+U+rVV10", "program": "dft", "energy_above_hull_meV_per_atom": 43, "magnetic_order": "ferromagnetic", "kind_of_order_is_decided_in_this_method": false}, "notes_on_the_results": {"notes": ["The conduction band comes within 0.02 eV of its bottom at the zone-boundary point k = (0, 1, 0) too.", "Electrons, whose edge lies at the zone-boundary point k = (0.5, 0.5, −0.5): 1100 mₑ at 10° from the normal to the bc plane, 1700 at 10° from c and 1900 along b, with a harmonic mean of 1400. Within the layers the mass runs from 1100 mₑ at 10° from the normal to the bc plane to 1700 at 10° from c, with a harmonic mean of 1300. Their band comes within 0.02 eV of that edge at the zone-boundary point k = (0, 1, 0), where the gap counts as direct. Their density-of-states mass, that of one band with both spins which would hold as many carriers as all their valleys do, is 29.4 mₑ. At the edge's own wavevector, the next band of its spin lies 0.14 eV higher. Among the states within 0.1 eV of the edge, that vertical distance falls to about 0.08 eV. The other spin's edge lies about 0.09 eV higher.", "HSE06 puts a band edge in another valley, so the masses may differ from these.", "The gap of these bands, 0.76 eV, is well under HSE06's, 1.90, so their edges may be other states than the real ones, or have other shapes.", "The conduction band may be cerium's 4f, which r²SCAN misplaces.", "The remaining notes are on the crystal's structure and ground state.", "The magnetic order is undecided, since the lowest states are too close to rank with confidence.", "The gap depends on the order: in r²SCAN+U+rVV10 and on the same k-points, another state, with opposed spins and no net moment, has a gap that is 0.06 eV wider."]}, "run_times": {"this_property": ["r²SCAN+U+rVV10 single point with band energies, 5 runs (8 atoms, 192 k-points, spin-polarised): from 23 s (bands at 84 k-points) to 54 s (bands at 320 k-points) on 16 vCPUs (Intel Xeon), summing to 3.7 min.", "BoltzTraP2, band interpolation and Boltzmann transport (8 atoms, 16 bands, 611 irreducible k-points): 17 s on 4 vCPUs (AMD EPYC).", "Together these used 61 vCPU-minutes."]}}